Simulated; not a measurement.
{"formula": "Cu3AsSe4", "space_group": "I-42m", "property": "Seebeck coefficient against doping and temperature", "of": {"carriers": "holes"}, "method": {"name": "Boltzmann equation at a constant relaxation time, on HSE06's bands with spin–orbit coupling, as our own script fitted them to its levels and r²SCAN's", "program": "The DFT code and BoltzTraP2 26.3.1", "known_error": "In our tests on five undoped semimetals at 300 K, it had the wrong sign in two, and missed the measured coefficients by 8 to 79 μV/K, while it gave another, Fe₂VAl, a false gap of about 1 eV. Our only test on a doped crystal whose bands overlap by over 0.1 eV in r²SCAN was Cu₃SbSe₄, which is really a semiconductor, and there it missed measured coefficients by up to 370 μV/K."}, "notes": ["BoltzTraP2 interpolated the bands from 560 k-points that symmetry leaves distinct, and misses further points near the edges by about 1 meV.", "Each mass is that of one parabolic band with as many holes and the same conductivity or Seebeck coefficient. Those are of the holes alone, and count the undoped crystal's own among them.", "The values without an axis are for grains of all orientations side by side.", "While one sign of carrier conducts, the coefficient depends on how the relaxation time changes with energy, and not on its length. The second set of values has scattering in proportion to the density of states, which in doped crystals missed measurements by more, nearly always falling short, and sometimes had the wrong sign. Among undoped semimetals it had the measured sign in CoSi, NbP, NbAs and TaAs, but on r²SCAN's bands not in Fe₂VAl.", "Doping only moves the Fermi level in the static crystal's bands, which is crude at 10²¹ per cm³. Phonon drag and polarons are left out, and whether the crystal can be so doped or so heated isn't calculated.", "The remaining notes are on the crystal's structure and ground state.", "r²SCAN puts Cu's and Ag's filled d levels too high, so such a compound's gap is typically 0.6 to 1.1 eV too narrow, and can close."], "caution": "Some of these results are doubtful; see the notes after them.", "values": {"net_doping_per_cm3": [1e+18, 1e+19, 1e+20, 1e+21], "seebeck_coefficient_microvolt_per_K": {"300 K": [3, 7, 48, 49], "600 K": [15, 20, 63, 84], "900 K": [28, 32, 67, 111]}, "seebeck_coefficient_with_scattering_by_density_of_states_microvolt_per_K": {"300 K": [-27, -23, 18, 30], "600 K": [-23, -22, -4, 39], "900 K": [-14, -13, -5, 39]}, "seebeck_coefficient_by_axis_microvolt_per_K": {"a": {"300 K": [-2, 3, 45, 49], "600 K": [4, 9, 54, 84], "900 K": [9, 13, 51, 110]}, "c": {"300 K": [12, 17, 55, 49], "600 K": [43, 47, 83, 85], "900 K": [77, 80, 105, 112]}}, "conductivity_over_relaxation_time_1e18_per_ohm_m_s": {"300 K": [8.0, 8.0, 9.5, 50], "600 K": [11, 11, 12, 50], "900 K": [16, 16, 17, 50]}, "conductivity_over_relaxation_time_by_axis_1e18_per_ohm_m_s": {"a": {"300 K": [8.4, 8.4, 9.7, 49], "600 K": [12, 12, 13, 49], "900 K": [17, 17, 17, 49]}, "c": {"300 K": [7.3, 7.4, 9.1, 52], "600 K": [9.9, 10, 12, 52], "900 K": [13, 14, 15, 51]}}, "undoped_seebeck_coefficient_microvolt_per_K": {"300 K": 2, "600 K": 15, "900 K": 28}, "undoped_seebeck_coefficient_with_scattering_by_density_of_states_microvolt_per_K": {"300 K": -28, "600 K": -24, "900 K": -14}, "undoped_seebeck_coefficient_by_axis_microvolt_per_K": {"a": {"300 K": -2, "600 K": 3, "900 K": 9}, "c": {"300 K": 12, "600 K": 42, "900 K": 76}}, "undoped_conductivity_over_relaxation_time_1e18_per_ohm_m_s": {"300 K": 8.0, "600 K": 11, "900 K": 16}, "undoped_conductivity_over_relaxation_time_by_axis_1e18_per_ohm_m_s": {"a": {"300 K": 8.4, "600 K": 12, "900 K": 17}, "c": {"300 K": 7.3, "600 K": 9.9, "900 K": 13}}, "undoped_carriers_of_each_sign_per_cm3": {"300 K": 5.8e+19, "600 K": 8.7e+19, "900 K": 1.4e+20}, "fermi_level_below_the_valence_band_top_eV": {"300 K": [0.07, 0.07, 0.11, 0.33], "600 K": [0.06, 0.06, 0.1, 0.32], "900 K": [0.05, 0.05, 0.09, 0.3]}, "conductivity_mass_in_electron_masses": {"300 K": [0.54, 0.54, 0.49, 0.57], "600 K": [0.51, 0.51, 0.5, 0.56], "900 K": [0.53, 0.53, 0.53, 0.58]}, "seebeck_mass_in_electron_masses": {"300 K": [0.96, 0.97, 1.0, 1.6], "600 K": [1.0, 1.0, 1.1, 1.5], "900 K": [1.2, 1.2, 1.2, 1.5]}, "highest_power_factor_over_relaxation_time_1e10_W_per_m_K2_s": {"300 K": 12, "600 K": 36, "900 K": 61}, "doping_at_that_power_factor_per_cm3": {"300 K": 1e+21, "600 K": 1e+21, "900 K": 1e+21}, "seebeck_coefficient_at_that_power_factor_microvolt_per_K": {"300 K": 49, "600 K": 84, "900 K": 111}, "with_a_coefficient_of_at_least_100_microvolt_per_K": {"highest_power_factor_over_relaxation_time_1e10_W_per_m_K2_s": {"600 K": 26}, "doping_at_that_power_factor_per_cm3": {"600 K": 5e+20}, "seebeck_coefficient_at_that_power_factor_microvolt_per_K": {"600 K": 100}}, "overlap_of_these_bands_eV": 0.16}, "structure": {"cell": {"a": 5.567, "c": 11.045}, "sites": [["Cu", "2a", 0, 0, 0], ["Cu", "4d", 0, 0.5, 0.25], ["As", "2b", 0, 0, 0.5], ["Se", "8i", 0.2463, 0.2463, 0.1289]], "relaxed_in": "r²SCAN", "starting_structure": "a calculated one from the Materials Project"}, "ground_state": {"method": "r²SCAN", "program": "dft", "energy_above_hull_meV_per_atom": 0, "magnetic_order": "none"}, "notes_on_the_results": {"notes": ["The bands are r²SCAN's, corrected by a fit to HSE06's own levels at 60 k-points. Near the edges the fit misses a point that is left out of it by about 24 meV, on average.", "The bands have an overlap of 0.16 eV, against an overlap of 0.50 eV in r²SCAN with spin–orbit coupling. A narrow gap or an overlap can change much with the method, and these results with it. HSE06 was made self-consistent on a thin k-mesh, which can widen a narrow gap by about 0.05 eV.", "Within 0.3 eV of their top, the valence bands have maxima at Γ (one valley), at Γ (one valley, 0.16 eV lower) and at Γ (one valley, 0.29 eV lower). Near the valence band's top the fit misses one of HSE06's own levels by 51 meV, so a valley there may be only the fit's, and the holes' masses and coefficients may be well off. Near the conduction band's bottom the fit misses one of HSE06's own levels by 50 meV.", "If the real crystal has a gap, even HSE06 may leave it too narrow or closed, since the structure was relaxed without one, which can move the bonds that set it.", "The undoped crystal's own electrons and holes change the coefficient by 10 μV/K or more up to 10²⁰ per cm³ at 300 K, up to 10²⁰ at 600 K and up to 10²⁰ at 900 K, and the second set's often at heavier doping and lower temperature too. Those values hang on the overlap, and on giving electrons and holes the same relaxation time.", "The undoped values hang on the overlap, and the coefficient above all on the assumption that electrons and holes have the same relaxation time. At 300, 600 and 900 K the two sets disagree even in its sign, so the bands alone don't settle it.", "The highest power factor is sought among the dopings of 10¹⁷ to 10²¹ per cm³ that give the coefficient the carriers' own sign, and leave the Fermi level within 0.5 eV of the overlap. At 300, 600 and 900 K it is still rising at one of those limits. At 300 and 600 K its coefficient is under 100 μV/K in size, so the carriers' own conduction of heat would leave a poor thermoelectric.", "The remaining notes are on the crystal's structure and ground state.", "Learned potentials relaxed some other structures of this formula and put them higher, and DFT didn't calculate them, so one may still be lower."]}, "run_times": {"this_property": ["r²SCAN+SOC single point with band energies, 14 runs (8 atoms, 288 k-points): from 41 s (bands at 6 k-points) to 2.2 min (bands at 89 k-points) on 16 vCPUs, summing to 18 min.", "Gaussian-process model of a hybrid's correction to the bands, 5 runs: 3 to 4 s each on 4 vCPUs (AMD EPYC), summing to 17 s.", "HSE06+SOC single point with band energies, 4 runs (8 atoms, 3×3×3 k-mesh, light settings): from 4.5 min to 10 min (both of those: bands at 12 k-points) on 16 vCPUs, summing to 26 min.", "BoltzTraP2, band interpolation and Boltzmann transport (8 atoms, 12 bands, 560 irreducible k-points): 22 s on 4 vCPUs (AMD EPYC).", "BoltzTraP2, band interpolation and search for valleys (8 atoms, 12 bands, 560 irreducible k-points): 18 s on 4 vCPUs (AMD EPYC).", "Together these used 12 vCPU-hours."]}}